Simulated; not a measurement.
{"formula": "C18H14CuN8O8S2", "space_group": "P-1", "property": "effective masses", "method": {"name": "r²SCAN+rVV10 without spin–orbit coupling or phonons, as the bare bands' conductivity masses, averaged over each edge's carriers at 300 K", "program": "The DFT code and BoltzTraP2 26.3.1"}, "notes": ["A carrier's mass is the harmonic mean over directions.", "The distance to the next band is the least at one k-point, among the states within 0.1 eV of the edge.", "A density-of-states mass is that of one band with both spins which would hold as many carriers.", "The moments are held in their order, which a real crystal may have lost at 300 K. Another order, even of nearly the same energy, can halve or double a heavy mass.", "Values are capped at 50 mₑ. A heavier mass is only rough, and the interpolation's noise can make it far too light.", "Coordinates of k are in the reciprocal axes of the conventional cell.", "The remaining notes are on the crystal's structure and ground state.", "r²SCAN binds monovalent Cu in oxides too weakly against divalent Cu and the metal, by about 0.1 eV for each Cu atom in our test against measurement. So it makes Cu₂O unstable against CuO and Cu, though the real one is stable.", "Without a U, the gap in r²SCAN+rVV10 of a compound with moments on an open d shell can be several times too narrow.", "r²SCAN+rVV10 can choose the wrong magnetic order, or give one to a crystal that really has none."], "caution": "Some of these results are doubtful; see the notes after them.", "values": {"electron_mass_mₑ": 26, "electron_masses_by_direction_mₑ": {"at 4° from b": 11, "at 5° from the normal to the bc plane": 36, "normal to the ab plane": "over 50"}, "electron_density_of_states_mass_mₑ": 7.5, "effective_density_of_conduction_states_at_300_K_per_cm3": 5.2e+20, "conduction_bottom_at": "zone-boundary point k = (0, 0.5, 0)", "distance_to_the_next_conduction_band_of_its_spin_eV": 0.21, "distance_to_the_conduction_bottom_of_the_other_spin_eV": 0.27, "hole_mass_mₑ": 8.9, "hole_masses_by_direction_mₑ": {"at 3° from b": 4.2, "at 13° from a": 13, "at 13° from the normal to the ab plane": "over 50"}, "hole_density_of_states_mass_mₑ": 7.7, "effective_density_of_valence_states_at_300_K_per_cm3": 5.3e+20, "valence_top_at": "zone-boundary point k = (0.5, 0, 0.5)", "distance_to_the_next_valence_band_of_its_spin_eV": 0.05, "distance_to_the_valence_top_of_the_other_spin_eV": 0.0}, "structure": {"cell": {"a": 6.318, "b": 7.949, "c": 10.889, "alpha": 72.01, "beta": 85.49, "gamma": 83.35}, "sites": [["Cu", "1a", 0, 0, 0], ["C", "2i", 0.0832, 0.4719, 0.6945], ["C", "2i", 0.1067, 0.453, 0.354], ["C", "2i", 0.1079, 0.748, 0.5151], ["C", "2i", 0.1892, 0.3043, 0.0324], ["C", "2i", 0.3344, 0.0159, 0.7286], ["C", "2i", 0.3329, 0.3733, 0.09], ["C", "2i", 0.3488, 0.829, 0.1391], ["C", "2i", 0.3529, 0.0232, 0.1247], ["C", "2i", 0.4959, 0.0949, 0.1813], ["O", "2i", 0.1463, 0.0187, 0.7735], ["O", "2i", 0.1931, 0.7938, 0.0848], ["O", "2i", 0.3987, 0.0866, 0.6137], ["O", "2i", 0.489, 0.7194, 0.1976], ["N", "2i", 0.0918, 0.2968, 0.4537], ["N", "2i", 0.1587, 0.8901, 0.4206], ["N", "2i", 0.2018, 0.1308, 0.0509], ["N", "2i", 0.4854, 0.27, 0.163], ["H", "2i", 0.0509, 0.9434, 0.3495], ["H", "2i", 0.0653, 0.3853, 0.9714], ["H", "2i", 0.1186, 0.3479, 0.7684], ["H", "2i", 0.2181, 0.2212, 0.5082], ["H", "2i", 0.2605, 0.5025, 0.3227], ["H", "2i", 0.3177, 0.9094, 0.4033], ["H", "2i", 0.3228, 0.5148, 0.0777], ["S", "2i", 0.2877, 0.5964, 0.6136]], "relaxed_in": "r²SCAN+rVV10", "starting_structure": "a measured one from the Crystallography Open Database"}, "ground_state": {"method": "r²SCAN+rVV10", "program": "dft", "energy_above_hull_meV_per_atom": 223, "magnetic_order": "ferromagnetic", "kind_of_order_is_decided_in_this_method": false}, "notes_on_the_results": {"notes": ["Electrons, whose edge lies at the zone-boundary point k = (0, 0.5, 0): 11.2 mₑ at 4° from b, 36.5 at 5° from the normal to the bc plane and 4900 normal to the ab plane, with a harmonic mean of 25.7. Their density-of-states mass, that of one band with both spins which would hold as many carriers as all their valleys do, is 7.50 mₑ. At the edge's own wavevector, the next band of its spin lies 0.42 eV higher. Among the states within 0.1 eV of the edge, that vertical distance falls to about 0.21 eV. The other spin's edge lies about 0.27 eV higher.", "Holes, whose edge lies at the zone-boundary point k = (0.5, 0, 0.5): 4.19 mₑ at 3° from b, 12.8 at 13° from a and 53 at 13° from the normal to the ab plane, with a harmonic mean of 8.94. Their density-of-states mass, that of one band with both spins which would hold as many carriers as all their valleys do, is 7.67 mₑ. At the edge's own wavevector, the next band of its spin lies 0.11 eV lower. Among the states within 0.1 eV of the edge, that vertical distance falls to about 0.05 eV. The other spin's edge lies at about the same level.", "HSE06 puts the conduction bottom at zone-boundary point k = (0.5, 0, 0.5), so the electrons' masses may differ from these.", "The remaining notes are on the crystal's structure and ground state.", "The magnetic order is undecided, since the lowest states are too close to rank with confidence."], "on_the_method": {"known_error": "We have no test on magnets or on crystals of molecules or on bands as narrow as its electrons' and holes', whose masses depend strongly on the functional, and whose real carriers often hop as small polarons."}}, "run_times": {"this_property": ["r²SCAN+rVV10 single point with band energies, 4 runs (51 atoms, 90 k-points, spin-polarised): from 56 s (bands at 61 k-points) to 1.9 min (bands at 307 k-points) on 16 vCPUs, summing to 5.8 min.", "BoltzTraP2, band interpolation and Boltzmann transport (51 atoms, 11 bands, 328 irreducible k-points): 3 s on 4 vCPUs (AMD EPYC).", "Together these used 93 vCPU-minutes."]}}